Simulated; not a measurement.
{"material": "amorphous Si₀.₉Zn₀.₁O₁.₉ on InGaP₂", "family": "amorphous insulators on silicon, germanium and other cubic channels", "design": {"channel": "InGaP2", "host": "Si", "guest": "Zn", "share": 0.1, "nitrogen": 0}, "what": "one periodic stack of amorphous Si₀.₉Zn₀.₁O₁.₉ and InGaP₂(001), with two interfaces", "formula": "Ga24In24Zn5O109P40Si46", "method": "A stack is periodic, with two abrupt interfaces on InGaP₂(001), and has no native oxide, interlayer, hydrogen or fixed charge. Both of the channel's faces end in Ga and In. The insulator has just enough extra anions to take the electrons of the faces' cut bonds. The channel is an unstrained, ordered cell of eight atoms, and not a random alloy. The insulator was melted and quenched between the faces by the learned potential PET-MAD, with every mass set to 25 u, under restraints that keep the channel whole, its back bonds free of anions, the anions apart and the film unpolarised. Then r²SCAN relaxed it for up to about eight steps at one k-point, with the channel's inner planes held, and lined up the two sides by the potentials at their atoms. The insulator's edges are medians over 6 cells of the glass alone, which PET-MAD quenched and r²SCAN relaxed. They are from PBE0 with 1/ε∞ of exact exchange, in one snapshot of PET-MAD's zero-point and 300 K vibrations. The channel's edges are HSE06's at r²SCAN's lattice, with the valence edge raised as spin–orbit coupling raises r²SCAN's. The code is our DFT code, but for the channel's lattice and spin–orbit shift and the glass's ε∞, which are VASP's.", "check_against_measurements": {"summary": "This method failed its check, against internal photoemission from one group on 12 channels and photoemission from seven groups on silicon. Between channels, a change in the insulator's conduction edge over the channel's valence edge was 0.68 eV off (root mean square), where 0.5 was allowed and predicting no change gives 0.70. A change of insulator was 0.69 eV off for electrons, against 0.64, and 0.87 for holes, against 0.92. Without silica, both were about twice as far off as predicting no change. Against internal photoemission, the conduction edges of insulators other than silica lay 0.5 eV too low on silicon, on average, and 0.5 eV too high on germanium. Barriers for holes were 0.7 eV too high on average, and Al₂O₃'s and HfO₂'s on silicon 0.9 to 2.3 eV too high. Nine of the alloy channels weren't compared, SiGe among them. The channel's gap, which the barrier for electrons subtracts, is unchecked, as are the density, the permittivity and the bonds.", "properties": {}}, "caveats": ["The potential feels no long-range field, and it sets where the ions near the interface end up, and so the interface's dipole. Melting eight pairs again in r²SCAN moved their mean barriers by up to 0.7 eV, and the standard errors leave that out.", "A stack has a gap if r²SCAN gives it over 0.3 eV at its one k-point. The others are averaged in, and the mean is unsound if they are the majority.", "By our own rule, a cell is partly crystallised if its cations' strongest Bragg peak is over half a perfect crystal's. Glassy ones have 0.15 to 0.4 of it, and some lie between.", "The hybrid's gaps of these glasses can miss those of real films by about 2 eV either way. Silica's is 9.9 eV against a measured 8.9 (Afanas'ev and Stesmans, 2000)."], "this_stack": {"electron_barrier_ev": 3.441, "hole_barrier_ev": 3.72, "r2scan_gap_at_one_k_point_ev": 1.699}, "mean_of_all_stacks": {"electron_barrier_ev": 3.067, "hole_barrier_ev": 4.094, "percent_with_a_gap": 100.0}, "partly_crystallised": false, "strongest_bragg_peak_of_the_cations": 0.18, "mean_atom_of_the_channel_faces": {"bonds_to_insulator_anions": 2.188, "bonds_to_insulator_cations": 0.062, "bonds_along_the_face": 0.0, "share_with_under_four_bonds": 0.062}, "largest_force_left_ev_angstrom": 0.128, "quench_ps": 13.8, "structure_from_learned_potential": {"lattice_angstrom": [[11.355, 0.0, 0.0], [0.0, 11.355, 0.0], [0.0, 0.0, 32.627]], "sites_fractional": [["Ga", 0.0165, 0.0266, 0.4352], ["In", 0.2753, 0.257, 0.4444], ["Ga", 0.0054, 0.5004, 0.4175], ["In", 0.2284, 0.7372, 0.435], ["Ga", 0.5384, 0.0127, 0.4354], ["In", 0.746, 0.2564, 0.437], ["Ga", 0.4904, 0.5171, 0.4203], ["In", 0.7413, 0.7517, 0.4283], ["P", 0.1307, 0.3608, 0.3911], ["P", 0.3973, 0.1278, 0.3969], ["P", 0.1207, 0.8856, 0.3922], ["P", 0.3715, 0.6406, 0.385], ["P", 0.6151, 0.3773, 0.3902], ["P", 0.8886, 0.1358, 0.3927], ["P", 0.6152, 0.8795, 0.3855], ["P", 0.89, 0.6422, 0.3864], ["Ga", 0.004, 0.2492, 0.3475], ["In", 0.2604, 0.0064, 0.3494], ["Ga", 0.0087, 0.7639, 0.346], ["In", 0.2486, 0.4974, 0.3458], ["Ga", 0.5011, 0.2499, 0.3482], ["In", 0.7578, 0.0072, 0.3477], ["Ga", 0.5008, 0.7544, 0.3449], ["In", 0.753, 0.5031, 0.3471], ["P", 0.1144, 0.125, 0.3045], ["P", 0.3856, 0.375, 0.3045], ["P", 0.1144, 0.625, 0.3045], ["P", 0.3856, 0.875, 0.3045], ["P", 0.6144, 0.125, 0.3045], ["P", 0.8856, 0.375, 0.3045], ["P", 0.6144, 0.625, 0.3045], ["P", 0.8856, 0.875, 0.3045], ["Ga", 0.0, 0.0, 0.261], ["In", 0.25, 0.25, 0.261], ["Ga", 0.0, 0.5, 0.261], ["In", 0.25, 0.75, 0.261], ["Ga", 0.5, 0.0, 0.261], ["In", 0.75, 0.25, 0.261], ["Ga", 0.5, 0.5, 0.261], ["In", 0.75, 0.75, 0.261], ["P", 0.1144, 0.375, 0.2175], ["P", 0.3856, 0.125, 0.2175], ["P", 0.1144, 0.875, 0.2175], ["P", 0.3856, 0.625, 0.2175], ["P", 0.6144, 0.375, 0.2175], ["P", 0.8856, 0.125, 0.2175], ["P", 0.6144, 0.875, 0.2175], ["P", 0.8856, 0.625, 0.2175], ["Ga", 0.0, 0.25, 0.174], ["In", 0.25, 0.0, 0.174], ["Ga", 0.0, 0.75, 0.174], ["In", 0.25, 0.5, 0.174], ["Ga", 0.5, 0.25, 0.174], ["In", 0.75, 0.0, 0.174], ["Ga", 0.5, 0.75, 0.174], ["In", 0.75, 0.5, 0.174], ["P", 0.1144, 0.125, 0.1305], ["P", 0.3856, 0.375, 0.1305], ["P", 0.1144, 0.625, 0.1305], ["P", 0.3856, 0.875, 0.1305], ["P", 0.6144, 0.125, 0.1305], ["P", 0.8856, 0.375, 0.1305], ["P", 0.6144, 0.625, 0.1305], ["P", 0.8856, 0.875, 0.1305], ["Ga", 0.0078, 0.9943, 0.0841], ["In", 0.2486, 0.2498, 0.0848], ["Ga", 0.9969, 0.4947, 0.0857], ["In", 0.2504, 0.7497, 0.085], ["Ga", 0.4946, 0.0056, 0.0894], ["In", 0.7535, 0.2518, 0.0846], ["Ga", 0.505, 0.4926, 0.0889], ["In", 0.7546, 0.7491, 0.087], ["P", 0.0977, 0.3581, 0.0413], ["P", 0.3811, 0.1145, 0.0424], ["P", 0.1294, 0.881, 0.0371], ["P", 0.3809, 0.6019, 0.0461], ["P", 0.6115, 0.3754, 0.043], ["P", 0.8869, 0.1144, 0.0398], ["P", 0.602, 0.8732, 0.0478], ["P", 0.8905, 0.6262, 0.0413], ["Ga", 0.9922, 0.2295, 0.9886], ["In", 0.2902, 0.9743, 0.9831], ["Ga", 0.0366, 0.7236, 0.9998], ["In", 0.2326, 0.4864, 0.0012], ["Ga", 0.5072, 0.2123, 0.9957], ["In", 0.7258, 0.0027, 0.0035], ["Ga", 0.4773, 0.7448, 0.0084], ["In", 0.7126, 0.5378, 0.0035], ["Si", 0.239, 0.8165, 0.6108], ["O", 0.2975, 0.4481, 0.8476], ["O", 0.597, 0.6238, 0.4471], ["Si", 0.3887, 0.6686, 0.675], ["Si", 0.3317, 0.4148, 0.6445], ["Si", 0.6999, 0.1729, 0.6758], ["O", 0.3992, 0.115, 0.669], ["Si", 0.6389, 0.7947, 0.9378], ["O", 0.1384, 0.6801, 0.5237], ["O", 0.3917, 0.3777, 0.5408], ["O", 0.7827, 0.447, 0.5746], ["Si", 0.8188, 0.4131, 0.7925], ["O", 0.4734, 0.5894, 0.8523], ["Si", 0.6242, 0.6039, 0.4962], ["O", 0.6375, 0.9511, 0.5434], ["O", 0.215, 0.9437, 0.6316], ["O", 0.3906, 0.4972, 0.9205], ["O", 0.942, 0.6206, 0.5714], ["Si", 0.9618, 0.1346, 0.6723], ["O", 0.9052, 0.7828, 0.6257], ["O", 0.1891, 0.4563, 0.5215], ["O", 0.003, 0.4083, 0.5953], ["O", 0.2319, 0.0232, 0.7096], ["Si", 0.2908, 0.9436, 0.8758], ["Si", 0.0569, 0.7476, 0.7241], ["O", 0.0638, 0.1353, 0.7918], ["O", 0.7665, 0.5251, 0.9463], ["Si", 0.6344, 0.6727, 0.7003], ["O", 0.0007, 0.774, 0.9488], ["O", 0.1138, 0.5821, 0.4532], ["O", 0.7309, 0.7217, 0.6687], ["Si", 0.4639, 0.1796, 0.6323], ["O", 0.8263, 0.1067, 0.9208], ["Si", 0.2428, 0.3481, 0.7285], ["O", 0.089, 0.7529, 0.8395], ["O", 0.624, 0.5297, 0.6967], ["O", 0.3115, 0.8366, 0.8442], ["O", 0.6078, 0.1562, 0.7878], ["Zn", 0.7518, 0.023, 0.4981], ["O", 0.2935, 0.465, 0.7502], ["O", 0.8712, 0.5304, 0.8147], ["O", 0.1204, 0.6258, 0.7396], ["Si", 0.2922, 0.4712, 0.5561], ["Si", 0.0131, 0.2378, 0.7618], ["O", 0.6706, 0.0957, 0.4535], ["O", 0.975, 0.4956, 0.5075], ["O", 0.325, 0.7474, 0.4862], ["O", 0.6015, 0.1235, 0.9001], ["O", 0.9631, 0.8402, 0.5498], ["Si", 0.8481, 0.4654, 0.4895], ["Si", 0.1307, 0.1428, 0.5149], ["O", 0.5785, 0.7181, 0.5213], ["O", 0.7236, 0.8481, 0.4812], ["O", 0.2332, 0.9094, 0.9202], ["Si", 0.8309, 0.4105, 0.9285], ["Si", 0.2233, 0.7266, 0.838], ["O", 0.7835, 0.4466, 0.7456], ["O", 0.0334, 0.8463, 0.7565], ["Si", 0.1251, 0.1393, 0.8374], ["O", 0.9192, 0.3447, 0.9596], ["O", 0.2581, 0.4362, 0.6019], ["O", 0.8922, 0.4638, 0.8874], ["O", 0.8666, 0.2345, 0.5767], ["O", 0.2929, 0.8269, 0.5639], ["O", 0.6525, 0.0944, 0.7125], ["Si", 0.6682, 0.4124, 0.7193], ["Zn", 0.2381, 0.7402, 0.9384], ["O", 0.0375, 0.1107, 0.9518], ["Si", 0.8647, 0.6889, 0.6607], ["O", 0.2617, 0.3493, 0.9614], ["O", 0.1601, 0.6366, 0.9766], ["O", 0.4473, 0.0397, 0.7434], ["O", 0.4329, 0.318, 0.6334], ["O", 0.2665, 0.1827, 0.5047], ["O", 0.394, 0.4309, 0.4581], ["O", 0.2217, 0.2443, 0.8317], ["Zn", 0.6189, 0.0875, 0.576], ["O", 0.5669, 0.3562, 0.7488], ["O", 0.5838, 0.7578, 0.8173], ["Si", 0.2784, 0.7207, 0.5314], ["Si", 0.5067, 0.0328, 0.9199], ["Si", 0.9836, 0.9487, 0.5194], ["O", 0.6079, 0.1531, 0.6366], ["Si", 0.9999, 0.2658, 0.5906], ["O", 0.9616, 0.1881, 0.7183], ["O", 0.6105, 0.7042, 0.976], ["O", 0.7003, 0.588, 0.8603], ["O", 0.6446, 0.244, 0.5568], ["Si", 0.5997, 0.8578, 0.508], ["O", 0.8709, 0.5537, 0.6424], ["O", 0.2049, 0.0289, 0.8501], ["O", 0.8924, 0.7013, 0.8796], ["O", 0.6982, 0.3583, 0.8136], ["O", 0.57, 0.4778, 0.508], ["O", 0.7668, 0.5818, 0.496], ["O", 0.0192, 0.1456, 0.8714], ["O", 0.7788, 0.8221, 0.9362], ["Si", 0.8421, 0.5763, 0.8617], ["Si", 0.9643, 0.0735, 0.9107], ["O", 0.1151, 0.0061, 0.5281], ["O", 0.0265, 0.208, 0.6349], ["O", 0.6652, 0.7135, 0.7457], ["O", 0.2408, 0.3683, 0.6787], ["O", 0.5863, 0.9291, 0.944], ["O", 0.4261, 0.089, 0.956], ["O", 0.2749, 0.6527, 0.7992], ["O", 0.0828, 0.1528, 0.4664], ["Si", 0.2547, 0.603, 0.7537], ["O", 0.9513, 0.9344, 0.8965], ["Si", 0.3387, 0.312, 0.8467], ["O", 0.4426, 0.1192, 0.5876], ["O", 0.3709, 0.8093, 0.9736], ["O", 0.7016, 0.3124, 0.685], ["Si", 0.349, 0.1016, 0.7155], ["O", 0.6631, 0.1587, 0.9754], ["O", 0.3416, 0.6036, 0.551], ["O", 0.3211, 0.23, 0.7349], ["O", 0.4564, 0.3027, 0.8184], ["O", 0.916, 0.3092, 0.7879], ["O", 0.0256, 0.0088, 0.6725], ["O", 0.6392, 0.9318, 0.7686], ["O", 0.8701, 0.4289, 0.4417], ["O", 0.3329, 0.6729, 0.7201], ["O", 0.4239, 0.993, 0.8827], ["O", 0.3721, 0.2753, 0.8932], ["Si", 0.1534, 0.9481, 0.6775], ["Zn", 0.9663, 0.8066, 0.8069], ["Si", 0.379, 0.3573, 0.9344], ["Si", 0.7644, 0.3131, 0.5562], ["O", 0.5769, 0.75, 0.8971], ["Si", 0.5864, 0.0537, 0.7545], ["O", 0.2598, 0.6513, 0.8817], ["O", 0.7916, 0.3404, 0.5054], ["O", 0.4942, 0.2468, 0.4885], ["Si", 0.9852, 0.7499, 0.5869], ["Si", 0.4687, 0.3814, 0.4984], ["O", 0.9803, 0.9075, 0.4711], ["O", 0.119, 0.7431, 0.6029], ["Si", 0.8989, 0.5062, 0.5971], ["Si", 0.7066, 0.1818, 0.9268], ["O", 0.9413, 0.6959, 0.701], ["O", 0.395, 0.5339, 0.6581], ["Si", 0.5875, 0.6718, 0.8559], ["O", 0.8241, 0.1247, 0.6589], ["O", 0.8907, 0.0541, 0.5236], ["O", 0.8057, 0.8035, 0.8053], ["Zn", 0.4101, 0.1839, 0.5367], ["O", 0.4974, 0.3293, 0.9589], ["O", 0.0848, 0.2261, 0.5524], ["O", 0.73, 0.3151, 0.9142], ["O", 0.5164, 0.7258, 0.6802], ["Si", 0.1022, 0.5562, 0.5032], ["Si", 0.5807, 0.2951, 0.7943], ["O", 0.5002, 0.9181, 0.479], ["Si", 0.358, 0.5468, 0.8758], ["O", 0.1391, 0.811, 0.6887], ["Si", 0.9088, 0.8051, 0.914], ["Si", 0.6816, 0.8031, 0.7846], ["O", 0.1137, 0.3279, 0.7464], ["O", 0.3267, 0.7411, 0.6386]]}, "structure_after_r2scan": {"lattice_angstrom": [[11.355, 0.0, 0.0], [0.0, 11.355, 0.0], [0.0, 0.0, 32.627]], "sites_fractional": [["Ga", 0.0019, 0.0187, 0.4383], ["In", 0.2869, 0.2571, 0.4482], ["Ga", 0.0007, 0.4941, 0.4202], ["In", 0.2235, 0.7328, 0.438], ["Ga", 0.5352, 0.009, 0.4362], ["In", 0.7431, 0.2528, 0.4367], ["Ga", 0.4857, 0.5177, 0.4228], ["In", 0.7446, 0.752, 0.4332], ["P", 0.1294, 0.3555, 0.3943], ["P", 0.3955, 0.126, 0.3972], ["P", 0.1152, 0.8834, 0.3951], ["P", 0.3676, 0.6412, 0.3867], ["P", 0.6096, 0.377, 0.3918], ["P", 0.8834, 0.1322, 0.3928], ["P", 0.6168, 0.8746, 0.3875], ["P", 0.888, 0.6395, 0.3888], ["Ga", 0.0029, 0.2477, 0.3483], ["In", 0.2561, 0.003, 0.3505], ["Ga", 0.0066, 0.7611, 0.3471], ["In", 0.2451, 0.494, 0.3474], ["Ga", 0.499, 0.2488, 0.3483], ["In", 0.7541, 0.0038, 0.3476], ["Ga", 0.4996, 0.7531, 0.3458], ["In", 0.7506, 0.502, 0.3483], ["P", 0.1144, 0.125, 0.3045], ["P", 0.3856, 0.375, 0.3045], ["P", 0.1144, 0.625, 0.3045], ["P", 0.3856, 0.875, 0.3045], ["P", 0.6144, 0.125, 0.3045], ["P", 0.8856, 0.375, 0.3045], ["P", 0.6144, 0.625, 0.3045], ["P", 0.8856, 0.875, 0.3045], ["Ga", 0.0, 0.0, 0.261], ["In", 0.25, 0.25, 0.261], ["Ga", 0.0, 0.5, 0.261], ["In", 0.25, 0.75, 0.261], ["Ga", 0.5, 0.0, 0.261], ["In", 0.75, 0.25, 0.261], ["Ga", 0.5, 0.5, 0.261], ["In", 0.75, 0.75, 0.261], ["P", 0.1144, 0.375, 0.2175], ["P", 0.3856, 0.125, 0.2175], ["P", 0.1144, 0.875, 0.2175], ["P", 0.3856, 0.625, 0.2175], ["P", 0.6144, 0.375, 0.2175], ["P", 0.8856, 0.125, 0.2175], ["P", 0.6144, 0.875, 0.2175], ["P", 0.8856, 0.625, 0.2175], ["Ga", 0.0, 0.25, 0.174], ["In", 0.25, 0.0, 0.174], ["Ga", 0.0, 0.75, 0.174], ["In", 0.25, 0.5, 0.174], ["Ga", 0.5, 0.25, 0.174], ["In", 0.75, 0.0, 0.174], ["Ga", 0.5, 0.75, 0.174], ["In", 0.75, 0.5, 0.174], ["P", 0.1144, 0.125, 0.1305], ["P", 0.3856, 0.375, 0.1305], ["P", 0.1144, 0.625, 0.1305], ["P", 0.3856, 0.875, 0.1305], ["P", 0.6144, 0.125, 0.1305], ["P", 0.8856, 0.375, 0.1305], ["P", 0.6144, 0.625, 0.1305], ["P", 0.8856, 0.875, 0.1305], ["Ga", 0.005, 0.996, 0.085], ["In", 0.2465, 0.2523, 0.0852], ["Ga", 0.9938, 0.4976, 0.0866], ["In", 0.2479, 0.7519, 0.0844], ["Ga", 0.4943, 0.0052, 0.0888], ["In", 0.7506, 0.2536, 0.0845], ["Ga", 0.5029, 0.4942, 0.089], ["In", 0.7502, 0.7531, 0.0873], ["P", 0.0924, 0.3607, 0.0436], ["P", 0.3769, 0.1157, 0.0436], ["P", 0.1212, 0.8828, 0.0379], ["P", 0.3798, 0.6037, 0.0462], ["P", 0.605, 0.3744, 0.043], ["P", 0.8843, 0.1155, 0.0413], ["P", 0.6009, 0.8748, 0.0464], ["P", 0.8811, 0.6254, 0.0428], ["Ga", 0.9938, 0.2282, 0.9915], ["In", 0.2801, 0.9815, 0.9847], ["Ga", 0.0264, 0.7217, 0.0027], ["In", 0.2311, 0.4852, 0.0031], ["Ga", 0.5002, 0.2143, 0.9962], ["In", 0.73, 0.0014, 0.002], ["Ga", 0.47, 0.7503, 0.0076], ["In", 0.7007, 0.5411, 0.0046], ["Si", 0.2141, 0.8125, 0.616], ["O", 0.2847, 0.455, 0.8524], ["O", 0.5906, 0.6229, 0.45], ["Si", 0.3637, 0.6685, 0.681], ["Si", 0.3084, 0.4165, 0.6491], ["Si", 0.6657, 0.1633, 0.6802], ["O", 0.3641, 0.113, 0.6721], ["Si", 0.6381, 0.7987, 0.9378], ["O", 0.1213, 0.6756, 0.5281], ["O", 0.3794, 0.3824, 0.5456], ["O", 0.7631, 0.4407, 0.5791], ["Si", 0.792, 0.4034, 0.7961], ["O", 0.4543, 0.6003, 0.8726], ["Si", 0.6152, 0.6035, 0.499], ["O", 0.6138, 0.952, 0.5459], ["O", 0.1816, 0.9385, 0.6364], ["O", 0.3377, 0.4899, 0.9301], ["O", 0.9259, 0.6099, 0.5753], ["Si", 0.9292, 0.1261, 0.6761], ["O", 0.8826, 0.7726, 0.6285], ["O", 0.1764, 0.454, 0.5258], ["O", 0.9836, 0.3957, 0.5989], ["O", 0.1962, 0.022, 0.7136], ["Si", 0.2795, 0.9483, 0.878], ["Si", 0.0216, 0.7437, 0.7287], ["O", 0.0449, 0.1335, 0.7949], ["O", 0.7746, 0.5243, 0.9505], ["Si", 0.6127, 0.6667, 0.7034], ["O", 0.0029, 0.7652, 0.9487], ["O", 0.1052, 0.5778, 0.4569], ["O", 0.7018, 0.6984, 0.6669], ["Si", 0.4334, 0.1774, 0.636], ["O", 0.82, 0.1032, 0.9265], ["Si", 0.2111, 0.3484, 0.7321], ["O", 0.0662, 0.7678, 0.8443], ["O", 0.5925, 0.5247, 0.7042], ["O", 0.2936, 0.8345, 0.849], ["O", 0.5762, 0.1464, 0.7924], ["Zn", 0.7397, 0.0252, 0.5015], ["O", 0.2591, 0.4623, 0.7567], ["O", 0.8436, 0.5228, 0.8177], ["O", 0.087, 0.6245, 0.7458], ["Si", 0.2772, 0.4737, 0.5605], ["Si", 0.9861, 0.2322, 0.7648], ["O", 0.6582, 0.1009, 0.4582], ["O", 0.9633, 0.4896, 0.5108], ["O", 0.308, 0.7519, 0.4917], ["O", 0.5969, 0.1246, 0.9023], ["O", 0.9509, 0.8291, 0.5532], ["Si", 0.8369, 0.4615, 0.4919], ["Si", 0.1056, 0.1357, 0.5169], ["O", 0.5677, 0.7173, 0.5238], ["O", 0.7129, 0.8494, 0.4852], ["O", 0.22, 0.9201, 0.9227], ["Si", 0.8325, 0.408, 0.9316], ["Si", 0.1982, 0.7303, 0.8425], ["O", 0.7553, 0.4351, 0.7494], ["O", 0.9923, 0.8406, 0.7613], ["Si", 0.1102, 0.1414, 0.8395], ["O", 0.9238, 0.3411, 0.9611], ["O", 0.2391, 0.4376, 0.6059], ["O", 0.8879, 0.4614, 0.8896], ["O", 0.8432, 0.227, 0.5779], ["O", 0.2683, 0.8258, 0.5696], ["O", 0.6212, 0.0827, 0.7173], ["Si", 0.6374, 0.404, 0.724], ["Zn", 0.208, 0.7506, 0.9418], ["O", 0.0335, 0.104, 0.9555], ["Si", 0.8401, 0.6776, 0.6626], ["O", 0.2582, 0.322, 0.9739], ["O", 0.1546, 0.6379, 0.9829], ["O", 0.4114, 0.0381, 0.7472], ["O", 0.4082, 0.317, 0.6399], ["O", 0.2405, 0.18, 0.5059], ["O", 0.3852, 0.4397, 0.4619], ["O", 0.1952, 0.2559, 0.8347], ["Zn", 0.5905, 0.0884, 0.5778], ["O", 0.5372, 0.3494, 0.7542], ["O", 0.5601, 0.7165, 0.815], ["Si", 0.259, 0.7214, 0.5361], ["Si", 0.5006, 0.0332, 0.9209], ["Si", 0.9673, 0.9379, 0.5224], ["O", 0.5754, 0.1442, 0.6409], ["Si", 0.9759, 0.2536, 0.5935], ["O", 0.9327, 0.179, 0.7223], ["O", 0.5979, 0.703, 0.9729], ["O", 0.6815, 0.5727, 0.8678], ["O", 0.6205, 0.2457, 0.5602], ["Si", 0.5855, 0.8573, 0.5099], ["O", 0.8585, 0.5419, 0.6465], ["O", 0.2004, 0.0375, 0.8511], ["O", 0.8725, 0.6973, 0.8826], ["O", 0.6731, 0.3479, 0.8181], ["O", 0.5596, 0.4782, 0.5122], ["O", 0.7578, 0.5795, 0.4992], ["O", 0.0091, 0.1425, 0.8753], ["O", 0.7794, 0.822, 0.9435], ["Si", 0.8241, 0.5691, 0.8652], ["Si", 0.9576, 0.0696, 0.9146], ["O", 0.099, 0.997, 0.5294], ["O", 0.9954, 0.1969, 0.6387], ["O", 0.6642, 0.7192, 0.7451], ["O", 0.2136, 0.3743, 0.6828], ["O", 0.5805, 0.93, 0.9454], ["O", 0.422, 0.0894, 0.9573], ["O", 0.2448, 0.6522, 0.8043], ["O", 0.0459, 0.1477, 0.4713], ["Si", 0.2221, 0.6012, 0.7588], ["O", 0.9424, 0.9313, 0.9002], ["Si", 0.3149, 0.3163, 0.8508], ["O", 0.4125, 0.1233, 0.5907], ["O", 0.3555, 0.8138, 0.9763], ["O", 0.6655, 0.3029, 0.6899], ["Si", 0.3142, 0.1002, 0.7185], ["O", 0.6564, 0.1599, 0.9782], ["O", 0.3249, 0.6067, 0.5565], ["O", 0.2871, 0.2286, 0.7384], ["O", 0.4346, 0.2992, 0.8247], ["O", 0.8894, 0.2996, 0.7926], ["O", 0.9894, 0.9985, 0.6771], ["O", 0.5929, 0.92, 0.7755], ["O", 0.8621, 0.4246, 0.4445], ["O", 0.301, 0.6692, 0.7251], ["O", 0.4151, 0.9923, 0.8846], ["O", 0.3392, 0.2729, 0.8974], ["Si", 0.1194, 0.943, 0.6818], ["Zn", 0.933, 0.8063, 0.8129], ["Si", 0.3566, 0.3463, 0.9397], ["Si", 0.743, 0.3105, 0.5584], ["O", 0.5978, 0.7713, 0.8922], ["Si", 0.5507, 0.0445, 0.7588], ["O", 0.2283, 0.6537, 0.8868], ["O", 0.7748, 0.3398, 0.5083], ["O", 0.4625, 0.2491, 0.4913], ["Si", 0.9667, 0.7396, 0.5905], ["Si", 0.4546, 0.3866, 0.5026], ["O", 0.9586, 0.8994, 0.4738], ["O", 0.0985, 0.7314, 0.609], ["Si", 0.882, 0.4956, 0.6006], ["Si", 0.7008, 0.1819, 0.9299], ["O", 0.9074, 0.6919, 0.7049], ["O", 0.3718, 0.5352, 0.6632], ["Si", 0.5752, 0.6642, 0.8603], ["O", 0.7912, 0.1189, 0.6638], ["O", 0.8741, 0.0402, 0.5309], ["O", 0.7702, 0.8083, 0.8132], ["Zn", 0.3769, 0.1882, 0.5404], ["O", 0.4864, 0.3297, 0.958], ["O", 0.0666, 0.2125, 0.5574], ["O", 0.7277, 0.3153, 0.9187], ["O", 0.4906, 0.7253, 0.6894], ["Si", 0.0896, 0.5521, 0.5063], ["Si", 0.5548, 0.2861, 0.7988], ["O", 0.489, 0.9135, 0.4787], ["Si", 0.3287, 0.5504, 0.8851], ["O", 0.1082, 0.807, 0.6949], ["Si", 0.9027, 0.8004, 0.9164], ["Si", 0.6533, 0.7942, 0.7876], ["O", 0.0804, 0.3273, 0.7486], ["O", 0.3053, 0.7461, 0.6453]]}, "definitions": "The barrier for holes is the channel's valence edge less the insulator's, and that for electrons is the insulator's conduction edge less the channel's. By our own rule, the glass's valence edge passes over one filled level for every 20 anions, which in oxides usually puts it 0.2 to 0.7 eV under the highest, and with nitrogen can put it further. Its conduction edge passes over up to as many empty levels that are spread over fewer than ten atoms.", "run_times": ["r²SCAN and HSE06 on the channel's crystal in our DFT code (8 atoms): 85 s on 16 vCPUs (Intel Xeon).", "melt, quench and vibrations of the glass with PET-MAD, 6 runs (116 atoms): 1,247 to 2,965 s each on 4 vCPUs (AMD EPYC, Intel Xeon).", "r²SCAN relaxation of the glass in our DFT code, 6 runs (116 atoms): 167 to 259 s each on 16 vCPUs (AMD EPYC, Intel Xeon).", "levels of the glass in our DFT code, once with HSE06 and twice with dielectric-dependent PBE0, 6 runs (116 atoms): 216 to 389 s each on 16 vCPUs (AMD EPYC, Intel Xeon).", "melt and quench of the insulator on the channel with PET-MAD, 10 runs (248 atoms): 866 to 2,378 s each on 16 vCPUs (AMD EPYC, Intel Xeon).", "r²SCAN relaxation of the stack in our DFT code, 10 runs (248 atoms): 156 to 440 s each on 16 vCPUs (AMD EPYC, Intel Xeon)."]}